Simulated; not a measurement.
{"formula": "Ag9In2Sn", "space_group": "P4/mmm", "property": "relaxed structure and formation energy", "method": {"name": "r²SCAN", "program": "dft", "known_error": "On alloys and other crystals with few anions or none in our tests, it missed measured formation enthalpies by 0.05 eV per atom and volumes by 1.5% on average. Its competing phases and elements may have used any of our builds. Put on one zero, their energies agreed within 0.13 meV per atom in nine of ten, but about one magnetic run in fifty ended in another state."}, "notes": ["A learned potential took the relaxation's first steps, and DFT finished it. No distortion of lower symmetry was looked for, except any that an order of spins or orbitals brings, so the crystal may be unstable against one.", "The values with spin–orbit coupling rest on a further run, with no atom moved. All the others leave it out.", "The hull is built from a list of measured and predicted phases of these elements, in the same method. Most of those were relaxed by a learned potential and then loosely by DFT, which in a few left the potential's cell as it was.", "In our tests the cohesive energies of 22 transition metals missed by 0.4 eV per atom on average, and a compound carries its elements' errors in proportion.", "The states at the Fermi level are averaged over about 0.1 eV.", "A label such as Ag1 counts that element's sites, in the structure's order.", "The formation energy is relative to fcc Ag, tetragonal In and grey Sn.", "Our list of phases has no other structure of this formula, so none was compared.", "r²SCAN puts grey tin, the reference for Sn, about 0.1 eV per atom too far below white tin, the metal (against the real difference in Mehl et al., arXiv:2010.07168). So a metal's formation energy can be about 0.1 eV too high for each Sn atom, as our fit to measured intermetallics also finds, with a wide scatter. That changes its energy above the hull only where elemental Sn is a competing phase."], "structure": {"cell": {"a": 4.19, "c": 12.651}, "sites": [["Ag", "1a", 0, 0, 0], ["Ag", "2e", 0, 0.5, 0.5], ["Ag", "2g", 0, 0, 0.334], ["Ag", "4i", 0, 0.5, 0.1687], ["In", "2h", 0.5, 0.5, 0.3341], ["Sn", "1c", 0.5, 0.5, 0]], "relaxed_in": "r²SCAN", "before_relaxation": {"source": "a calculated one from the Alexandria database", "space_group": "P4/mmm", "cell": {"a": 4.251, "c": 12.698}, "sites": [["Ag", "1a", 0, 0, 0], ["Ag", "2e", 0, 0.5, 0.5], ["Ag", "2g", 0, 0, 0.3351], ["Ag", "4i", 0, 0.5, 0.1689], ["In", "2h", 0.5, 0.5, 0.3344], ["Sn", "1c", 0.5, 0.5, 0]]}}, "values": {"formation_energy_eV_per_atom": -0.013, "energy_above_hull_meV_per_atom": 26, "cohesive_energy_eV_per_atom": 2.84, "band_gap_eV": 0.0, "states_at_fermi_level_per_eV_per_atom": 0.29, "unenhanced_sommerfeld_coefficient_mJ_per_K2_per_mol_of_atoms": 0.69, "density_g_per_cm3": 9.86, "volume_Å3_per_atom": 18.51, "magnetic_order": "none", "formation_energy_with_spin_orbit_eV_per_atom": -0.013, "band_gap_with_spin_orbit_eV": 0.0, "states_at_fermi_level_with_spin_orbit_per_eV_per_atom": 0.3, "dimensions_of_bonding": 3, "is_polar": false, "nearest_neighbours_Å": {"Ag–Ag": 2.96, "Ag–In": 2.96, "Ag–Sn": 2.96}, "neighbours": {"Ag1": "4 Sn at 2.96 Å and 8 Ag at 2.99 Å [cuboctahedron]", "Ag2": "8 Ag (4 at 2.96 and 4 at 2.97 Å) and 4 In at 2.97 Å [cuboctahedron]", "Ag3": "8 Ag (4 at 2.96 and 4 at 2.97 Å) and 4 In at 2.96 Å [cuboctahedron]", "Ag4": "8 Ag (6 at 2.96 and 2 at 2.99 Å), 2 In at 2.96 Å and 2 Sn at 2.99 Å [cuboctahedron]", "In": "12 Ag (8 at 2.96 and 4 at 2.97 Å) [cuboctahedron]", "Sn": "12 Ag (4 at 2.96 and 8 at 2.99 Å) [cuboctahedron]"}, "lowest_mixture_of_other_formulas": [{"formula": "Ag5In", "space_group": "C2/m", "share_of_atoms": 0.75, "formation_energy_eV_per_atom": -0.04, "structure_is_from": "Alexandria"}, {"formula": "Ag3In", "space_group": "Pmmn", "share_of_atoms": 0.167, "formation_energy_eV_per_atom": -0.054, "structure_is_by_analogy": true}, {"formula": "Sn", "share_of_atoms": 0.083}], "energy_above_that_mixture_meV_per_atom": 26}, "notes_on_the_results": {"notes": ["The relaxed crystal is itself among the listed phases, one from Alexandria.", "No lower state came from starting with parallel spins."]}, "run_times": {"relaxation_and_ground_state": ["The learned potential PET-MAD, first guess at the structure, which DFT may not use (12 atoms): 16 s on 4 vCPUs (Intel Xeon).", "r²SCAN single point, 5 runs (12 atoms): from 11 s (144 k-points, light settings) to 27 s (392 k-points) on 4 vCPUs (Intel Xeon), summing to 96 s.", "r²SCAN relaxation, 2 runs (12 atoms): 5 s (243 k-points, 5 steps) and 7 s (392 k-points, 4 steps) on 16 vCPUs (AMD EPYC).", "r²SCAN single point with band energies (12 atoms, 196 k-points, bands at 121 k-points): 10 s on 16 vCPUs (AMD EPYC).", "r²SCAN single point with density of states (12 atoms, 147 k-points, 1,176-point k-mesh for the density of states): 11 s on 16 vCPUs (Intel Xeon).", "r²SCAN+SOC single point with density of states (12 atoms, 147 k-points, 1,176-point k-mesh for the density of states): 38 s on 16 vCPUs (Intel Xeon).", "Together these used 26 vCPU-minutes."]}}